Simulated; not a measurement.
{"formula": "MgAl2O4", "space_group": "Fd-3m", "property": "the optical frequencies, with the atoms that move in each", "method": {"name": "lattice dynamics at Γ, starting from the crystal as relaxed in r²SCANh", "program": "our DFT code", "run_in": "r²SCANh", "as_run": ["Our DFT code calculated the vibrations at Γ by perturbation theory in r²SCANh, for the relaxed crystal."], "in_general": "The harmonic frequencies at the zone centre of the primitive cell are calculated in the ground state's own method and magnetic order, for a metal or an insulator. They leave out the longitudinal shift, anharmonicity and the rest of the zone, so they can't show that a crystal is stable. Against 15 or more crystals' measurements, r²SCAN's and HSE06's highest frequency was typically 2 or 3% off, more if soft. Our DFT code gives the force constants, or VASP the forces on displaced atoms, from which our own scripts take them. The scripts impose the crystal's symmetry and the acoustic sum rule, and find the modes."}, "notes": ["Our DFT code calculated the vibrations at Γ by perturbation theory in r²SCANh, for the relaxed crystal."], "structure": {"origin_choice": 2, "cell": {"a": 8.062}, "sites": [["Mg", "8a", 0.125, 0.125, 0.125], ["Al", "16d", 0.5, 0.5, 0.5], ["O", "32e", 0.2636, 0.2636, 0.2636]], "relaxed_in": "r²SCANh", "starting_structure": "a measured one from the Crystallography Open Database"}, "values": {"lowest_optical_vibration_at_Γ_in_cm⁻¹": 269, "highest_vibration_at_Γ_without_the_longitudinal_shift_in_cm⁻¹": 780}, "notes_on_the_results": {"notes": ["Optical vibrations at Γ in cm⁻¹, each with the element that has the largest share of its kinetic energy: 269 (×3, 80% Al), 313 (×3, 51% Mg), 318 (×3, 70% Mg), 350 (×3, 100% O), 401 (×2, 100% Al), 414 (×2, 100% O), 465 (×3, 80% O), 484 (×3, 52% Al), 567 (×3, 76% O), 589 (×3, 46% Al), 613 (×2, 100% O), 669 (99% Al), 680 (×3, 95% O), 683 (×3, 61% O), 764 (99% O), 780 (100% O). In a polar crystal these are the transverse frequencies.", "Each element's frequency in cm⁻¹, if one of its atoms moved in every primitive cell, all in step, with the other atoms held, as a root mean square over sites and directions: Mg 407, Al 458 and O 535. The root mean square of all the frequencies at Γ, with the three acoustic ones as zero, is 497 cm⁻¹."]}, "run_times": {"this_calculation": ["Our DFT code, r²SCANh DFPT Γ-point phonons with their ground state (14 atoms, 4×4×4 k-mesh): 2.8 min on 16 vCPUs (Intel Xeon)."]}}